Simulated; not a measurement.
{"step": "cyclo[CCHCHCHCH]* + O* → cyclo[CCCHCHCH]* + OH*", "face": "Ru(10-11)", "about": "Part of a network of reactions for the thermal atomic layer deposition of Ru on itself. The slab was cut from the crystal at rev-vdW-DF2's lattice (a = 2.711, c = 4.276 Å), and is 6.5 Å thick, with its lowest 50% of atoms held. In rev-vdW-DF2 its surface energy is 10% above that of the lowest face that was tried, (0001). In rev-vdW-DF2's tests of this slab with Cl, CO and an adatom, a finer k-mesh than the energies' moved an energy of adsorption by up to 0.02 eV (1.0%), a wider cell (where the site was the same) by 0.008 eV (0.4%), and more held layers by 0.09 eV (4.8%), where the percentages are of those energies' mean size.", "method": "Plane-wave PAW DFT in our DFT code. rev-vdW-DF2 made the structures and vibrations, from starts that learned potentials proposed, and r²SCAN+rVV10, optB88-vdW and RPBE are single points on those structures. optB88-vdW is close kin to rev-vdW-DF2, so their agreement shows little, and RPBE has no dispersion, so it binds large fragments too weakly. A star marks what is adsorbed. Each fragment is alone in its cell on a clean face, where a film that grows is crowded and rough. Energies are electronic, with no zero-point energy unless they say so. The slab is Ru56, with its lowest 28 atoms held, in a cell of 0.93 nm² by 22.5 Å, with a dipole correction. Its k-mesh is 2×2 shifted for structures and 3×3 for energies, which are extrapolated from a Gaussian smearing of 0.2 eV. Each energy had a search for lower electronic states. rev-vdW-DF2's also tested for a magnet, and the other methods have spin only where it found one. Wavenumbers are with the slab held still, so by the reduced mass the stretch of a bond to one of its atoms is too low, by up to about half where that atom is much the lighter. Reactants and products are each at their lowest found, and apart, from runs that aren't among those timed here. Atoms count as bonded within 1.22 times the sum of their covalent radii plus 0.1 Å, and hollows of different stacking aren't told apart.", "search": "The learned potential PET-MAD began 18 scans and 40 guesses with the bonds half made, and refined the lowest, which it also tried at 24 other places. Another learned potential climbed from 32 copies of the lowest tops. DFT tried 3 of the lowest paths, and a lower one may exist. Moves between sites and conformers are taken to be faster than the step. One calculator jumped between all these structures, which is the likely cause of any warning on its trajectory's energy.", "known_errors": ["Against 15 barriers of small molecules on Ru, Rh, Ir and NiAl, derived from measurements (three are those of functionals that match molecular beams, one of them RPBE), the mean absolute error was 0.41 eV (46% of the mean size) in rev-vdW-DF2, 0.50 (55%) in r²SCAN+rVV10, 0.35 (39%) in optB88-vdW and 0.16 (18%) in RPBE. On average rev-vdW-DF2 put the 7 from the gas 0.56 eV (77%) too low, the 5 splittings on the surface 0.29 eV (31%) too low and the 3 recombinations 0.28 eV (22%) too high. In rev-vdW-DF2, 29 differences between them of over 0.2 eV (0.87 on average) were 58% off, and 86% had the right sign. So rev-vdW-DF2 missed our pass mark (0.2 eV and 25%, with differences under 50% off and 85% right in sign). RPBE met it. Trends between faces are barely tested. No measured case had a halogen, a precursor or a large ligand, or was on Mo or a silicide.", "A random 162 steps were searched again on PET-MAD alone, about three times as hard and from another seed. In rev-vdW-DF2 its top was over 0.1 eV lower (about 14% of a typical barrier) in 24, and that much higher in 11. Only 10 of the lower ones were converged saddles that lead to the products, and those were at most 0.5 eV lower.", "As a test of the program alone, VASP made r²SCAN+rVV10 single points on the same structures for 1099 steps of smaller fragments without spin. Its barriers differed from our DFT code's by a mean 0.004 eV (0.6% of their mean size), and by at most 0.03."], "outcome": "The top is a saddle that was converged on DFT's forces, with a negative curvature along its mode. DFT relaxations from its two sides gave the structures before and after it. Those could stop at 0.05 eV/Å, so either may be a shelf and no true minimum.", "top_above_the_reactants_eV": {"rev-vdW-DF2": 1.53, "r²SCAN+rVV10": 1.62, "optB88-vdW": 1.55, "RPBE": 1.6, "range": "0.09 eV, 6% of their mean size (0.09 eV without RPBE)"}, "reaction_energy_eV": {"rev-vdW-DF2": 0.49, "r²SCAN+rVV10": 0.46, "optB88-vdW": 0.48, "RPBE": 0.52, "range": "0.06 eV, 12% of their mean size (0.03 eV without RPBE)", "signs": "agree"}, "rates": {"about": "By transition-state theory, at kT/h over the highest in free energy of the top and the two sides, with no tunnelling, diffusion or count of equivalent paths. Where two fragments meet, a constant is per site, and is to be multiplied by both coverages. The adsorbate's atoms vibrate harmonically on a rigid slab, with imaginary modes and those under 50 cm⁻¹ raised to that, which understates the entropy of what is loosely bound.", "°C": [200, 300, 400], "forward": {"rev-vdW-DF2_zero_point_change_to_the_top_eV": -0.13, "rev-vdW-DF2_prefactor_over_the_top_at_300_°C_per_s": "8.6e+12", "log10_rate_constant_per_s": {"rev-vdW-DF2": [-2.0, 0.6, 2.5], "r²SCAN+rVV10": [-3.0, -0.2, 1.8], "optB88-vdW": [-2.2, 0.5, 2.4], "RPBE": [-2.8, 0.0, 2.0], "range": [1.0, 0.8, 0.7], "range_without_RPBE": [1.0, 0.8, 0.7]}}, "backward": {"rev-vdW-DF2_zero_point_change_to_the_top_eV": -0.13, "rev-vdW-DF2_prefactor_over_the_top_at_300_°C_per_s": "4.5e+12", "log10_rate_constant_per_s": {"rev-vdW-DF2": [2.9, 4.6, 5.8], "r²SCAN+rVV10": [1.6, 3.5, 4.9], "optB88-vdW": [2.7, 4.4, 5.7], "RPBE": [2.5, 4.3, 5.5], "range": [1.3, 1.1, 0.9], "range_without_RPBE": [1.3, 1.1, 0.9]}}}, "in_rev-vdW-DF2": {"apart": {"cyclo[CCHCHCHCH]*": "C to 2 Ru (×2); C to 1 Ru (×3)", "O*": "O to 3 Ru", "cyclo[CCCHCHCH]*": "C to 2 Ru (×2); C to 1 Ru (×3)", "OH*": "O to 3 Ru"}, "along_the_path": {"before": {"eV_against_the_top_on_the_structures_mesh": -1.03, "parting_C8–H9_Å": 1.12, "forming_H9–O10_Å": 2.96, "bonded": "C to 2 Ru (×2); C to 1 Ru (×3); O to 2 Ru"}, "top": {"eV_against_the_top_on_the_structures_mesh": 0.0, "parting_C8–H9_Å": 1.38, "forming_H9–O10_Å": 1.35, "bonded": "C to 2 Ru (×2); C to 1 Ru (×3); O to 2 Ru"}, "after": {"eV_against_the_top_on_the_structures_mesh": -0.87, "parting_C8–H9_Å": 2.51, "forming_H9–O10_Å": 0.98, "bonded": "C to 2 Ru (×2); C to 1 Ru (×3); O to 2 Ru"}}, "at_the_top": {"bonds_to_the_slab_Å": {"C1–Ru(s)": [2.08, 2.25], "C2–Ru(s)": [2.16], "C4–Ru(s)": [2.26], "C6–Ru(s)": [2.21], "C8–Ru(s)": [2.14, 2.22], "O10–Ru(s)": [1.98, 2.02]}, "own_bonds_Å": {"C1–C2": 1.47, "C2–C4": 1.48, "C4–C6": 1.47, "C1–C8": 1.49, "C6–C8": 1.47, "C8–H9": 1.38}, "bader_charge_e": -1.41, "bader_charges_e": {"C1": -0.27, "C2": -0.12, "C4": -0.14, "C6": -0.12, "C8": -0.43, "O10": -0.9}, "work_function_eV": {"clean": 5.2, "with_it": 4.83}, "d_band_centre_of_the_bonded_atoms_when_clean_eV": -1.38, "largest_move_of_a_slab_atom_Å": 0.14, "wavenumbers_cm-1": "1571i 150 197 219 312 329 362 376 400 524 554 599 717 753 776 801 842 904 946 952 1039 1065 1116 1195 1254 1262 1319 3019 3061 3084", "structure_Å": "C1 0.00 0.00 1.38; C2 1.23 -0.64 1.84; H3 1.27 -1.61 2.34; C4 2.27 0.40 2.02; H5 3.06 0.29 2.78; C6 1.59 1.69 1.84; H7 1.94 2.62 2.30; C8 0.18 1.48 1.47; H9 -0.25 2.78 1.57; O10 -0.05 4.10 1.38; Ru(s) 1.20 -0.90 -0.30; Ru(s) -1.42 -0.88 0.14; Ru(s) 3.48 0.44 0.11; Ru(s) 1.27 1.83 -0.34; Ru(s) -1.49 1.80 0.05; Ru(s) 1.17 4.54 -0.17; Ru(s) -1.49 4.57 0.09"}}, "run_times": ["a search for a fragment's poses with the learned potential PET-MAD (65 atoms): 371 s on 16 vCPUs (AMD EPYC).", "a search for a step's saddles with the learned potential PET-MAD (66 atoms): 972 s on 16 vCPUs (AMD EPYC).", "rev-vdW-DF2 search for a saddle and its ends in our DFT code, with the learned potential PET-MAD choosing the steps (66 atoms): 1,222 s on 16 vCPUs (Intel Xeon).", "rev-vdW-DF2 relaxation of a slab in our DFT code (56 atoms): 27 s on 16 vCPUs (AMD EPYC).", "rev-vdW-DF2 single point on a slab in our DFT code, with a search for lower electronic states, 3 runs (56 to 66 atoms): 19 to 263 s each on 16 vCPUs (AMD EPYC, Intel Xeon).", "r²SCAN+rVV10 single point on a slab in our DFT code, with a search for lower electronic states, 2 runs (56 to 66 atoms): 134 to 351 s each on 16 vCPUs (AMD EPYC, Intel Xeon).", "optB88-vdW single point on a slab in our DFT code, with a search for lower electronic states, 2 runs (56 to 66 atoms): 35 to 45 s each on 16 vCPUs (AMD EPYC, Intel Xeon).", "RPBE single point on a slab in our DFT code, with a search for lower electronic states, 2 runs (56 to 66 atoms): 38 to 65 s each on 16 vCPUs (AMD EPYC, Intel Xeon).", "searches for saddles and their ends with a learned potential, and not DFT (66 atoms): 5 s on one shared H100.", "rev-vdW-DF2 force constants of an adsorbate by finite differences in our DFT code, 2 runs (66 atoms): 291 to 473 s each on 16 vCPUs (AMD EPYC)."]}